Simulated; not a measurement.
{"material": "amorphous Hf₀.₇Nb₀.₃O₁.₈₄N₀.₂ on GaN", "family": "amorphous insulators on GaN and silicon carbide", "design": {"channel": "GaN", "host": "Hf", "guest": "Nb", "share": 0.3, "nitrogen": 0.1}, "what": "one periodic stack of amorphous Hf₀.₇Nb₀.₃O₁.₈₄N₀.₂ and GaN(0001), with two interfaces", "formula": "Ga120Hf24Nb10H18N128O70", "method": "Quenched from the melt with the learned potential PET-MAD, and partly relaxed in r²SCAN with the channel's inner planes held. The barriers use this stack's line-up, HSE06 edges for the channel, and dielectric-dependent PBE0 edges for the vibrating glass. The channel is two mirrored halves, whose backs are capped with hydrogen and face each other across a gap.", "check_against_measurements": {"summary": "Barriers for holes were compared with 18 photoemission values from three groups, mostly of simple oxides on GaN. A change of insulator within one group's values was 0.63 eV off, against 1.03 eV for predicting no change, but among the metal oxides alone it was hardly better than predicting no change. Barriers for electrons failed the same check (1.6 eV off, no better than no change), and oxynitrides, the interface's own dipole and the other properties are unchecked.", "properties": {"barrier for holes": {"bar": "missed, with an error in a change of 0.63 eV, where 0.5 was allowed and predicting no change gives 1.03", "least_change_taken_as_resolved": "0.65 eV"}}, "failed": {"barrier for electrons": "an error in a change of 1.63 eV, against a bar of 0.50 and 1.60 for predicting no change"}}, "known_limit": "Against 12 measured cases on GaN and SiC, ten of this method's conduction edges were within about 0.8 eV, as often high as low. MgO's was about 3 eV too low, and that of an oxide of Al and Ti 1.5 eV too high. So a change in the barrier for electrons between insulators was no better than predicting none.", "caveats": ["By our own rule, a cell is partly crystallised if its cations' strongest Bragg peak is over half a perfect crystal's. Glassy ones have 0.15 to 0.4 of it, and some lie between.", "The hybrid's gaps of these glasses can miss those of real films by about 2 eV either way. Silica's is 9.9 eV against a measured 8.9 (Afanas'ev and Stesmans, 2000), and MgO's barriers on GaN are 2.3 eV for holes and 0.1 for electrons, against a measured 1.2 and 2.8 (Supardan and colleagues, 2019)."], "against_photoemission": "This very pair wasn't compared. In the check's HfO₂ on GaN, the barrier for holes is 0.31 eV above the median of 2 series of measurements (whose values span 1.3 eV). Nitrogen moves the valence edge, and this design may miss by another amount.", "quench_ps": 13.8, "partly_crystallised": false, "strongest_bragg_peak_of_the_cations": 0.3, "barriers_ev": {"electrons": 1.226, "holes": 0.364}, "r2scan_gap_at_one_k_point_ev": 1.566, "largest_force_left_ev_angstrom": 0.231, "structure_from_learned_potential": {"lattice_angstrom": [[9.567, 5.524, 0.0], [-9.567, 5.524, 0.0], [0.0, 0.0, 46.528]], "sites_fractional": [["Ga", 0.0041, 0.5024, 0.6037], ["Ga", 0.1691, 0.8349, 0.6016], ["Ga", 0.0028, 0.0038, 0.6033], ["Ga", 0.1678, 0.3339, 0.6015], ["Ga", 0.3345, 0.6707, 0.6033], ["Ga", 0.3389, 0.1685, 0.6023], ["Ga", 0.5014, 0.5021, 0.602], ["Ga", 0.6667, 0.8367, 0.6029], ["Ga", 0.5017, 0.0024, 0.6035], ["Ga", 0.6702, 0.3358, 0.6037], ["Ga", 0.8373, 0.6717, 0.6014], ["Ga", 0.8365, 0.1707, 0.6038], ["N", 0.1676, 0.6667, 0.5886], ["N", 0.3357, 0.0015, 0.5889], ["N", 0.1698, 0.1679, 0.589], ["N", 0.3347, 0.5025, 0.5899], ["N", 0.5009, 0.835, 0.5888], ["N", 0.5044, 0.3362, 0.5891], ["N", 0.6682, 0.6707, 0.5891], ["N", 0.8358, 0.0032, 0.5898], ["N", 0.6702, 0.1705, 0.5902], ["N", 0.8376, 0.5027, 0.5897], ["N", 0.0025, 0.8384, 0.5893], ["N", 0.0015, 0.3354, 0.5891], ["Ga", 0.1667, 0.6661, 0.5471], ["Ga", 0.334, 0.0001, 0.5471], ["Ga", 0.1669, 0.1664, 0.5471], ["Ga", 0.3336, 0.5008, 0.5473], ["Ga", 0.5, 0.8335, 0.5473], ["Ga", 0.5008, 0.3336, 0.5472], ["Ga", 0.6668, 0.6676, 0.5471], ["Ga", 0.8337, 0.0005, 0.5476], ["Ga", 0.6672, 0.1671, 0.5477], ["Ga", 0.8341, 0.4999, 0.5475], ["Ga", 0.0005, 0.8344, 0.5471], ["Ga", 0.9997, 0.3336, 0.5472], ["N", 0.0, 0.5, 0.5335], ["N", 0.1667, 0.8333, 0.5335], ["N", 0.0, 0.0, 0.5335], ["N", 0.1667, 0.3333, 0.5335], ["N", 0.3333, 0.6667, 0.5335], ["N", 0.3333, 0.1667, 0.5335], ["N", 0.5, 0.5, 0.5335], ["N", 0.6667, 0.8333, 0.5335], ["N", 0.5, 0.0, 0.5335], ["N", 0.6667, 0.3333, 0.5335], ["N", 0.8333, 0.6667, 0.5335], ["N", 0.8333, 0.1667, 0.5335], ["Ga", 0.0, 0.5, 0.4914], ["Ga", 0.1667, 0.8333, 0.4914], ["Ga", 0.0, 0.0, 0.4914], ["Ga", 0.1667, 0.3333, 0.4914], ["Ga", 0.3333, 0.6667, 0.4914], ["Ga", 0.3333, 0.1667, 0.4914], ["Ga", 0.5, 0.5, 0.4914], ["Ga", 0.6667, 0.8333, 0.4914], ["Ga", 0.5, 0.0, 0.4914], ["Ga", 0.6667, 0.3333, 0.4914], ["Ga", 0.8333, 0.6667, 0.4914], ["Ga", 0.8333, 0.1667, 0.4914], ["N", 0.1667, 0.6667, 0.4776], ["N", 0.3333, 1.0, 0.4776], ["N", 0.1667, 0.1667, 0.4776], ["N", 0.3333, 0.5, 0.4776], ["N", 0.5, 0.8333, 0.4776], ["N", 0.5, 0.3333, 0.4776], ["N", 0.6667, 0.6667, 0.4776], ["N", 0.8333, 1.0, 0.4776], ["N", 0.6667, 0.1667, 0.4776], ["N", 0.8333, 0.5, 0.4776], ["N", 0.0, 0.8333, 0.4776], ["N", 1.0, 0.3333, 0.4776], ["Ga", 0.1667, 0.6667, 0.4356], ["Ga", 0.3333, 1.0, 0.4356], ["Ga", 0.1667, 0.1667, 0.4356], ["Ga", 0.3333, 0.5, 0.4356], ["Ga", 0.5, 0.8333, 0.4356], ["Ga", 0.5, 0.3333, 0.4356], ["Ga", 0.6667, 0.6667, 0.4356], ["Ga", 0.8333, 1.0, 0.4356], ["Ga", 0.6667, 0.1667, 0.4356], ["Ga", 0.8333, 0.5, 0.4356], ["Ga", 0.0, 0.8333, 0.4356], ["Ga", 1.0, 0.3333, 0.4356], ["N", 0.0, 0.5, 0.4218], ["N", 0.1667, 0.8333, 0.4218], ["N", 0.0, 0.0, 0.4218], ["N", 0.1667, 0.3333, 0.4218], ["N", 0.3333, 0.6667, 0.4218], ["N", 0.3333, 0.1667, 0.4218], ["N", 0.5, 0.5, 0.4218], ["N", 0.6667, 0.8333, 0.4218], ["N", 0.5, 0.0, 0.4218], ["N", 0.6667, 0.3333, 0.4218], ["N", 0.8333, 0.6667, 0.4218], ["N", 0.8333, 0.1667, 0.4218], ["Ga", 0.0, 0.5, 0.3798], ["Ga", 0.1667, 0.8333, 0.3798], ["Ga", 0.0, 0.0, 0.3798], ["Ga", 0.1667, 0.3333, 0.3798], ["Ga", 0.3333, 0.6667, 0.3798], ["Ga", 0.3333, 0.1667, 0.3798], ["Ga", 0.5, 0.5, 0.3798], ["Ga", 0.6667, 0.8333, 0.3798], ["Ga", 0.5, 0.0, 0.3798], ["Ga", 0.6667, 0.3333, 0.3798], ["Ga", 0.8333, 0.6667, 0.3798], ["Ga", 0.8333, 0.1667, 0.3798], ["N", 0.1667, 0.6667, 0.366], ["N", 0.3333, 1.0, 0.366], ["N", 0.1667, 0.1667, 0.366], ["N", 0.3333, 0.5, 0.366], ["N", 0.5, 0.8333, 0.366], ["N", 0.5, 0.3333, 0.366], ["N", 0.6667, 0.6667, 0.366], ["N", 0.8333, 1.0, 0.366], ["N", 0.6667, 0.1667, 0.366], ["N", 0.8333, 0.5, 0.366], ["N", 0.0, 0.8333, 0.366], ["N", 1.0, 0.3333, 0.366], ["H", 0.3333, 1.0, 0.3441], ["H", 0.1667, 0.1667, 0.3441], ["H", 0.3333, 0.5, 0.3441], ["H", 0.5, 0.8333, 0.3441], ["H", 0.6667, 0.6667, 0.3441], ["H", 0.6667, 0.1667, 0.3441], ["H", 0.8333, 0.5, 0.3441], ["H", 0.0, 0.8333, 0.3441], ["H", 1.0, 0.3333, 0.3441], ["Ga", 0.9981, 0.497, 0.9989], ["Ga", 0.1673, 0.8308, 0.0077], ["Ga", 0.9966, 0.9877, 0.0004], ["Ga", 0.1655, 0.3356, 0.0011], ["Ga", 0.3359, 0.6675, 0.0003], ["Ga", 0.3359, 0.1651, 0.9997], ["Ga", 0.4997, 0.5007, 0.9998], ["Ga", 0.6704, 0.8347, 0.9994], ["Ga", 0.5015, 0.9976, 0.0005], ["Ga", 0.6641, 0.3273, 0.9999], ["Ga", 0.8281, 0.6587, 0.9993], ["Ga", 0.8301, 0.1615, 0.9989], ["N", 0.1666, 0.6634, 0.0143], ["N", 0.3327, 0.9989, 0.0147], ["N", 0.1639, 0.1623, 0.0119], ["N", 0.3337, 0.4989, 0.0143], ["N", 0.5031, 0.8329, 0.014], ["N", 0.499, 0.3329, 0.0135], ["N", 0.667, 0.6664, 0.0138], ["N", 0.8366, 0.9971, 0.0137], ["N", 0.6657, 0.1647, 0.0144], ["N", 0.8314, 0.4952, 0.013], ["N", 0.9959, 0.8234, 0.0145], ["N", 0.9963, 0.3302, 0.0135], ["Ga", 0.1667, 0.6642, 0.0567], ["Ga", 0.3352, 0.0018, 0.0569], ["Ga", 0.1664, 0.1662, 0.0552], ["Ga", 0.334, 0.4999, 0.056], ["Ga", 0.501, 0.8335, 0.0557], ["Ga", 0.5004, 0.3339, 0.0556], ["Ga", 0.6666, 0.6669, 0.0556], ["Ga", 0.8333, 0.9998, 0.0556], ["Ga", 0.6671, 0.1669, 0.0558], ["Ga", 0.8331, 0.4992, 0.0553], ["Ga", 0.9977, 0.832, 0.0569], ["Ga", 0.9988, 0.3324, 0.0555], ["N", 0.0, 0.5, 0.0696], ["N", 0.1667, 0.8333, 0.0696], ["N", 0.0, 0.0, 0.0696], ["N", 0.1667, 0.3333, 0.0696], ["N", 0.3333, 0.6667, 0.0696], ["N", 0.3333, 0.1667, 0.0696], ["N", 0.5, 0.5, 0.0696], ["N", 0.6667, 0.8333, 0.0696], ["N", 0.5, 0.0, 0.0696], ["N", 0.6667, 0.3333, 0.0696], ["N", 0.8333, 0.6667, 0.0696], ["N", 0.8333, 0.1667, 0.0696], ["Ga", 0.0, 0.5, 0.1116], ["Ga", 0.1667, 0.8333, 0.1116], ["Ga", 0.0, 0.0, 0.1116], ["Ga", 0.1667, 0.3333, 0.1116], ["Ga", 0.3333, 0.6667, 0.1116], ["Ga", 0.3333, 0.1667, 0.1116], ["Ga", 0.5, 0.5, 0.1116], ["Ga", 0.6667, 0.8333, 0.1116], ["Ga", 0.5, 0.0, 0.1116], ["Ga", 0.6667, 0.3333, 0.1116], ["Ga", 0.8333, 0.6667, 0.1116], ["Ga", 0.8333, 0.1667, 0.1116], ["N", 0.1667, 0.6667, 0.1254], ["N", 0.3333, 1.0, 0.1254], ["N", 0.1667, 0.1667, 0.1254], ["N", 0.3333, 0.5, 0.1254], ["N", 0.5, 0.8333, 0.1254], ["N", 0.5, 0.3333, 0.1254], ["N", 0.6667, 0.6667, 0.1254], ["N", 0.8333, 1.0, 0.1254], ["N", 0.6667, 0.1667, 0.1254], ["N", 0.8333, 0.5, 0.1254], ["N", 0.0, 0.8333, 0.1254], ["N", 1.0, 0.3333, 0.1254], ["Ga", 0.1667, 0.6667, 0.1675], ["Ga", 0.3333, 1.0, 0.1675], ["Ga", 0.1667, 0.1667, 0.1675], ["Ga", 0.3333, 0.5, 0.1675], ["Ga", 0.5, 0.8333, 0.1675], ["Ga", 0.5, 0.3333, 0.1675], ["Ga", 0.6667, 0.6667, 0.1675], ["Ga", 0.8333, 1.0, 0.1675], ["Ga", 0.6667, 0.1667, 0.1675], ["Ga", 0.8333, 0.5, 0.1675], ["Ga", 0.0, 0.8333, 0.1675], ["Ga", 1.0, 0.3333, 0.1675], ["N", 0.0, 0.5, 0.1812], ["N", 0.1667, 0.8333, 0.1812], ["N", 0.0, 0.0, 0.1812], ["N", 0.1667, 0.3333, 0.1812], ["N", 0.3333, 0.6667, 0.1812], ["N", 0.3333, 0.1667, 0.1812], ["N", 0.5, 0.5, 0.1812], ["N", 0.6667, 0.8333, 0.1812], ["N", 0.5, 0.0, 0.1812], ["N", 0.6667, 0.3333, 0.1812], ["N", 0.8333, 0.6667, 0.1812], ["N", 0.8333, 0.1667, 0.1812], ["Ga", 0.0, 0.5, 0.2233], ["Ga", 0.1667, 0.8333, 0.2233], ["Ga", 0.0, 0.0, 0.2233], ["Ga", 0.1667, 0.3333, 0.2233], ["Ga", 0.3333, 0.6667, 0.2233], ["Ga", 0.3333, 0.1667, 0.2233], ["Ga", 0.5, 0.5, 0.2233], ["Ga", 0.6667, 0.8333, 0.2233], ["Ga", 0.5, 0.0, 0.2233], ["Ga", 0.6667, 0.3333, 0.2233], ["Ga", 0.8333, 0.6667, 0.2233], ["Ga", 0.8333, 0.1667, 0.2233], ["N", 0.1667, 0.6667, 0.237], ["N", 0.3333, 1.0, 0.237], ["N", 0.1667, 0.1667, 0.237], ["N", 0.3333, 0.5, 0.237], ["N", 0.5, 0.8333, 0.237], ["N", 0.5, 0.3333, 0.237], ["N", 0.6667, 0.6667, 0.237], ["N", 0.8333, 1.0, 0.237], ["N", 0.6667, 0.1667, 0.237], ["N", 0.8333, 0.5, 0.237], ["N", 0.0, 0.8333, 0.237], ["N", 1.0, 0.3333, 0.237], ["H", 0.3333, 1.0, 0.259], ["H", 0.1667, 0.1667, 0.259], ["H", 0.3333, 0.5, 0.259], ["H", 0.5, 0.8333, 0.259], ["H", 0.6667, 0.6667, 0.259], ["H", 0.6667, 0.1667, 0.259], ["H", 0.8333, 0.5, 0.259], ["H", 0.0, 0.8333, 0.259], ["H", 1.0, 0.3333, 0.259], ["O", 0.5698, 0.0005, 0.7443], ["Hf", 0.635, 0.4695, 0.9359], ["O", 0.8718, 0.4291, 0.8824], ["O", 0.6816, 0.558, 0.699], ["O", 0.4087, 0.5639, 0.9087], ["Nb", 0.8848, 0.1864, 0.8088], ["O", 0.822, 0.1635, 0.771], ["O", 0.5227, 0.5262, 0.9596], ["O", 0.2894, 0.1715, 0.7433], ["Nb", 0.6328, 0.694, 0.7161], ["O", 0.7597, 0.5977, 0.9053], ["O", 0.1796, 0.3764, 0.7459], ["Nb", 0.6756, 0.5164, 0.6591], ["O", 0.8631, 0.182, 0.644], ["Hf", 0.3598, 0.1989, 0.877], ["N", 0.4967, 0.5614, 0.7431], ["N", 0.6953, 0.8315, 0.7476], ["Hf", 0.7554, 0.225, 0.873], ["Hf", 0.1694, 0.514, 0.937], ["O", 0.3181, 0.8151, 0.6887], ["O", 0.1521, 0.805, 0.6405], ["O", 0.3341, 0.6913, 0.6429], ["Hf", 0.0943, 0.032, 0.8314], ["O", 0.1582, 0.3147, 0.642], ["Hf", 0.194, 0.1686, 0.6641], ["O", 0.8013, 0.0693, 0.8812], ["O", 0.6686, 0.971, 0.6941], ["Hf", 0.1507, 0.1596, 0.9452], ["O", 0.0669, 0.6656, 0.8561], ["O", 0.4774, 0.9992, 0.9624], ["O", 0.588, 0.7527, 0.8517], ["O", 0.7352, 0.2108, 0.8268], ["Hf", 0.122, 0.1952, 0.7282], ["O", 0.5201, 0.246, 0.7902], ["Hf", 0.4944, 0.8548, 0.6667], ["N", 0.8833, 0.0205, 0.8191], ["O", 0.0825, 0.3293, 0.805], ["Nb", 0.601, 0.3114, 0.828], ["O", 0.5588, 0.1985, 0.8622], ["O", 0.506, 0.3109, 0.9103], ["N", 0.5326, 0.8409, 0.9116], ["Hf", 0.8899, 0.8652, 0.7753], ["O", 0.2012, 0.6468, 0.9015], ["Hf", 0.7859, 0.8832, 0.8602], ["O", 0.3197, 0.6959, 0.7418], ["Nb", 0.548, 0.6559, 0.7802], ["O", 0.6668, 0.8607, 0.6427], ["Nb", 0.164, 0.6878, 0.6674], ["O", 0.9989, 0.0006, 0.8705], ["Hf", 0.99, 0.8318, 0.7044], ["O", 0.1704, 0.339, 0.9607], ["O", 0.3433, 0.0274, 0.9044], ["N", 0.2399, 0.1924, 0.802], ["Nb", 0.2511, 0.3647, 0.8226], ["O", 0.9645, 0.102, 0.9245], ["O", 0.0264, 0.7836, 0.902], ["Hf", 0.7394, 0.0098, 0.9267], ["O", 0.6392, 0.3205, 0.9599], ["O", 0.6822, 0.3652, 0.6439], ["Hf", 0.4265, 0.7044, 0.8753], ["O", 0.7202, 0.6926, 0.7928], ["O", 0.3288, 0.1593, 0.9598], ["O", 0.68, 0.8345, 0.9591], ["O", 0.2622, 0.523, 0.8501], ["O", 0.0896, 0.3779, 0.9036], ["Hf", 0.0845, 0.4974, 0.8698], ["Hf", 0.8974, 0.7985, 0.9287], ["O", 0.4201, 0.5069, 0.8032], ["O", 0.2409, 0.0079, 0.8538], ["O", 0.8224, 0.8399, 0.6926], ["O", 0.9647, 0.2887, 0.8547], ["O", 0.0275, 0.4966, 0.6438], ["O", 0.7912, 0.1232, 0.9617], ["O", 0.0191, 0.6822, 0.6902], ["Hf", 0.872, 0.6171, 0.8686], ["O", 0.3382, 0.173, 0.6417], ["Hf", 0.3018, 0.5244, 0.7196], ["O", 0.7559, 0.4791, 0.8349], ["Hf", 0.0328, 0.3405, 0.6685], ["N", 0.95, 0.1691, 0.6994], ["O", 0.5064, 0.9992, 0.6422], ["Hf", 0.222, 0.8469, 0.8805], ["N", 0.3399, 0.6614, 0.9603], ["O", 0.0234, 0.5093, 0.9602], ["O", 0.8595, 0.7624, 0.8476], ["O", 0.9352, 0.7771, 0.7435], ["Hf", 0.0362, 0.1878, 0.8844], ["Hf", 0.8323, 0.0072, 0.6673], ["O", 0.4639, 0.3434, 0.8432], ["O", 0.2485, 0.326, 0.6946], ["Hf", 0.4942, 0.1338, 0.9343], ["Nb", 0.4991, 0.7, 0.938], ["O", 0.9582, 0.0424, 0.7506], ["O", 0.5214, 0.5064, 0.642], ["N", 0.2014, 0.2406, 0.8541], ["O", 0.1308, 0.0341, 0.6986], ["O", 0.1543, 0.5175, 0.6919], ["O", 0.8156, 0.646, 0.9594], ["O", 0.0619, 0.9151, 0.7964], ["O", 0.4851, 0.678, 0.694], ["O", 0.0073, 0.0213, 0.6443], ["Nb", 0.4192, 0.8605, 0.7623], ["Nb", 0.3293, 0.1284, 0.7781], ["O", 0.3652, 0.8305, 0.8604], ["O", 0.8227, 0.6661, 0.6415], ["O", 0.2206, 0.2005, 0.9064], ["O", 0.0196, 0.9553, 0.9607], ["O", 0.3191, 0.9442, 0.7768], ["Hf", 0.7731, 0.0385, 0.7343], ["O", 0.6645, 0.1492, 0.9127], ["O", 0.4901, 0.7927, 0.7906], ["O", 0.7776, 0.8458, 0.9056]]}, "structure_after_r2scan": {"lattice_angstrom": [[9.567, 5.524, 0.0], [-9.567, 5.524, 0.0], [0.0, 0.0, 46.528]], "sites_fractional": [["Ga", 0.0029, 0.5029, 0.6034], ["Ga", 0.1681, 0.8341, 0.6019], ["Ga", 0.0017, 0.0038, 0.6032], ["Ga", 0.1667, 0.3335, 0.602], ["Ga", 0.3335, 0.6704, 0.6035], ["Ga", 0.3374, 0.168, 0.6025], ["Ga", 0.5011, 0.502, 0.6023], ["Ga", 0.6656, 0.8363, 0.6028], ["Ga", 0.5006, 0.002, 0.6036], ["Ga", 0.6693, 0.3362, 0.604], ["Ga", 0.8364, 0.6714, 0.6015], ["Ga", 0.8349, 0.17, 0.6034], ["N", 0.1671, 0.6668, 0.5885], ["N", 0.3344, 0.001, 0.589], ["N", 0.1689, 0.1682, 0.589], ["N", 0.334, 0.5021, 0.5901], ["N", 0.4999, 0.8347, 0.5887], ["N", 0.5034, 0.3359, 0.5892], ["N", 0.6676, 0.6704, 0.589], ["N", 0.8348, 0.0029, 0.5895], ["N", 0.6689, 0.1706, 0.5901], ["N", 0.8364, 0.5028, 0.5896], ["N", 0.002, 0.8382, 0.5893], ["N", 0.0012, 0.3356, 0.5891], ["Ga", 0.1668, 0.6663, 0.5471], ["Ga", 0.3338, 0.0001, 0.5473], ["Ga", 0.1669, 0.1666, 0.5472], ["Ga", 0.3335, 0.5008, 0.5476], ["Ga", 0.4998, 0.8335, 0.5474], ["Ga", 0.5008, 0.3336, 0.5474], ["Ga", 0.6667, 0.6676, 0.5472], ["Ga", 0.8335, 0.0005, 0.5475], ["Ga", 0.6669, 0.1672, 0.5478], ["Ga", 0.8339, 0.4999, 0.5475], ["Ga", 0.0005, 0.8344, 0.5472], ["Ga", 0.9999, 0.3337, 0.5473], ["N", 0.0, 0.5, 0.5335], ["N", 0.1667, 0.8333, 0.5335], ["N", 0.0, 0.0, 0.5335], ["N", 0.1667, 0.3333, 0.5335], ["N", 0.3333, 0.6667, 0.5335], ["N", 0.3333, 0.1667, 0.5335], ["N", 0.5, 0.5, 0.5335], ["N", 0.6667, 0.8333, 0.5335], ["N", 0.5, 0.0, 0.5335], ["N", 0.6667, 0.3333, 0.5335], ["N", 0.8333, 0.6667, 0.5335], ["N", 0.8333, 0.1667, 0.5335], ["Ga", 0.0, 0.5, 0.4914], ["Ga", 0.1667, 0.8333, 0.4914], ["Ga", 0.0, 0.0, 0.4914], ["Ga", 0.1667, 0.3333, 0.4914], ["Ga", 0.3333, 0.6667, 0.4914], ["Ga", 0.3333, 0.1667, 0.4914], ["Ga", 0.5, 0.5, 0.4914], ["Ga", 0.6667, 0.8333, 0.4914], ["Ga", 0.5, 0.0, 0.4914], ["Ga", 0.6667, 0.3333, 0.4914], ["Ga", 0.8333, 0.6667, 0.4914], ["Ga", 0.8333, 0.1667, 0.4914], ["N", 0.1667, 0.6667, 0.4776], ["N", 0.3333, 1.0, 0.4776], ["N", 0.1667, 0.1667, 0.4776], ["N", 0.3333, 0.5, 0.4776], ["N", 0.5, 0.8333, 0.4776], ["N", 0.5, 0.3333, 0.4776], ["N", 0.6667, 0.6667, 0.4776], ["N", 0.8333, 1.0, 0.4776], ["N", 0.6667, 0.1667, 0.4776], ["N", 0.8333, 0.5, 0.4776], ["N", 0.0, 0.8333, 0.4776], ["N", 1.0, 0.3333, 0.4776], ["Ga", 0.1667, 0.6667, 0.4356], ["Ga", 0.3333, 1.0, 0.4356], ["Ga", 0.1667, 0.1667, 0.4356], ["Ga", 0.3333, 0.5, 0.4356], ["Ga", 0.5, 0.8333, 0.4356], ["Ga", 0.5, 0.3333, 0.4356], ["Ga", 0.6667, 0.6667, 0.4356], ["Ga", 0.8333, 1.0, 0.4356], ["Ga", 0.6667, 0.1667, 0.4356], ["Ga", 0.8333, 0.5, 0.4356], ["Ga", 0.0, 0.8333, 0.4356], ["Ga", 1.0, 0.3333, 0.4356], ["N", 0.0, 0.5, 0.4218], ["N", 0.1667, 0.8333, 0.4218], ["N", 0.0, 0.0, 0.4218], ["N", 0.1667, 0.3333, 0.4218], ["N", 0.3333, 0.6667, 0.4218], ["N", 0.3333, 0.1667, 0.4218], ["N", 0.5, 0.5, 0.4218], ["N", 0.6667, 0.8333, 0.4218], ["N", 0.5, 0.0, 0.4218], ["N", 0.6667, 0.3333, 0.4218], ["N", 0.8333, 0.6667, 0.4218], ["N", 0.8333, 0.1667, 0.4218], ["Ga", 0.0, 0.5, 0.3798], ["Ga", 0.1667, 0.8333, 0.3798], ["Ga", 0.0, 0.0, 0.3798], ["Ga", 0.1667, 0.3333, 0.3798], ["Ga", 0.3333, 0.6667, 0.3798], ["Ga", 0.3333, 0.1667, 0.3798], ["Ga", 0.5, 0.5, 0.3798], ["Ga", 0.6667, 0.8333, 0.3798], ["Ga", 0.5, 0.0, 0.3798], ["Ga", 0.6667, 0.3333, 0.3798], ["Ga", 0.8333, 0.6667, 0.3798], ["Ga", 0.8333, 0.1667, 0.3798], ["N", 0.1667, 0.6667, 0.366], ["N", 0.3333, 1.0, 0.366], ["N", 0.1667, 0.1667, 0.366], ["N", 0.3333, 0.5, 0.366], ["N", 0.5, 0.8333, 0.366], ["N", 0.5, 0.3333, 0.366], ["N", 0.6667, 0.6667, 0.366], ["N", 0.8333, 1.0, 0.366], ["N", 0.6667, 0.1667, 0.366], ["N", 0.8333, 0.5, 0.366], ["N", 0.0, 0.8333, 0.366], ["N", 1.0, 0.3333, 0.366], ["H", 0.3333, 1.0, 0.3441], ["H", 0.1667, 0.1667, 0.3441], ["H", 0.3333, 0.5, 0.3441], ["H", 0.5, 0.8333, 0.3441], ["H", 0.6667, 0.6667, 0.3441], ["H", 0.6667, 0.1667, 0.3441], ["H", 0.8333, 0.5, 0.3441], ["H", 0.0, 0.8333, 0.3441], ["H", 1.0, 0.3333, 0.3441], ["Ga", 0.9982, 0.4974, 0.9989], ["Ga", 0.1664, 0.8311, 0.0069], ["Ga", 0.996, 0.9898, 0.0018], ["Ga", 0.1643, 0.3353, 0.0007], ["Ga", 0.335, 0.6679, 0.0003], ["Ga", 0.3337, 0.1653, 0.9996], ["Ga", 0.4993, 0.5011, 0.9989], ["Ga", 0.6692, 0.8348, 0.999], ["Ga", 0.5004, 0.9984, 0.9999], ["Ga", 0.6636, 0.3281, 0.9992], ["Ga", 0.8281, 0.6602, 0.9988], ["Ga", 0.8285, 0.1618, 0.9985], ["N", 0.166, 0.6641, 0.0145], ["N", 0.3319, 0.9995, 0.0146], ["N", 0.1639, 0.1638, 0.0129], ["N", 0.3332, 0.4984, 0.014], ["N", 0.5029, 0.834, 0.0139], ["N", 0.4985, 0.3335, 0.0131], ["N", 0.666, 0.6665, 0.0134], ["N", 0.8342, 0.9973, 0.0139], ["N", 0.6645, 0.1655, 0.0141], ["N", 0.8308, 0.4959, 0.0127], ["N", 0.9953, 0.8234, 0.0148], ["N", 0.9955, 0.3299, 0.0134], ["Ga", 0.1666, 0.6645, 0.0565], ["Ga", 0.335, 0.0017, 0.0565], ["Ga", 0.1666, 0.1668, 0.0554], ["Ga", 0.334, 0.4997, 0.0557], ["Ga", 0.5011, 0.8338, 0.0555], ["Ga", 0.5004, 0.3342, 0.0552], ["Ga", 0.6663, 0.6669, 0.0552], ["Ga", 0.8326, 0.9998, 0.0556], ["Ga", 0.6669, 0.1671, 0.0555], ["Ga", 0.8328, 0.4992, 0.055], ["Ga", 0.9977, 0.8315, 0.0568], ["Ga", 0.9986, 0.3323, 0.0553], ["N", 0.0, 0.5, 0.0696], ["N", 0.1667, 0.8333, 0.0696], ["N", 0.0, 0.0, 0.0696], ["N", 0.1667, 0.3333, 0.0696], ["N", 0.3333, 0.6667, 0.0696], ["N", 0.3333, 0.1667, 0.0696], ["N", 0.5, 0.5, 0.0696], ["N", 0.6667, 0.8333, 0.0696], ["N", 0.5, 0.0, 0.0696], ["N", 0.6667, 0.3333, 0.0696], ["N", 0.8333, 0.6667, 0.0696], ["N", 0.8333, 0.1667, 0.0696], ["Ga", 0.0, 0.5, 0.1116], ["Ga", 0.1667, 0.8333, 0.1116], ["Ga", 0.0, 0.0, 0.1116], ["Ga", 0.1667, 0.3333, 0.1116], ["Ga", 0.3333, 0.6667, 0.1116], ["Ga", 0.3333, 0.1667, 0.1116], ["Ga", 0.5, 0.5, 0.1116], ["Ga", 0.6667, 0.8333, 0.1116], ["Ga", 0.5, 0.0, 0.1116], ["Ga", 0.6667, 0.3333, 0.1116], ["Ga", 0.8333, 0.6667, 0.1116], ["Ga", 0.8333, 0.1667, 0.1116], ["N", 0.1667, 0.6667, 0.1254], ["N", 0.3333, 1.0, 0.1254], ["N", 0.1667, 0.1667, 0.1254], ["N", 0.3333, 0.5, 0.1254], ["N", 0.5, 0.8333, 0.1254], ["N", 0.5, 0.3333, 0.1254], ["N", 0.6667, 0.6667, 0.1254], ["N", 0.8333, 1.0, 0.1254], ["N", 0.6667, 0.1667, 0.1254], ["N", 0.8333, 0.5, 0.1254], ["N", 0.0, 0.8333, 0.1254], ["N", 1.0, 0.3333, 0.1254], ["Ga", 0.1667, 0.6667, 0.1675], ["Ga", 0.3333, 1.0, 0.1675], ["Ga", 0.1667, 0.1667, 0.1675], ["Ga", 0.3333, 0.5, 0.1675], ["Ga", 0.5, 0.8333, 0.1675], ["Ga", 0.5, 0.3333, 0.1675], ["Ga", 0.6667, 0.6667, 0.1675], ["Ga", 0.8333, 1.0, 0.1675], ["Ga", 0.6667, 0.1667, 0.1675], ["Ga", 0.8333, 0.5, 0.1675], ["Ga", 0.0, 0.8333, 0.1675], ["Ga", 1.0, 0.3333, 0.1675], ["N", 0.0, 0.5, 0.1812], ["N", 0.1667, 0.8333, 0.1812], ["N", 0.0, 0.0, 0.1812], ["N", 0.1667, 0.3333, 0.1812], ["N", 0.3333, 0.6667, 0.1812], ["N", 0.3333, 0.1667, 0.1812], ["N", 0.5, 0.5, 0.1812], ["N", 0.6667, 0.8333, 0.1812], ["N", 0.5, 0.0, 0.1812], ["N", 0.6667, 0.3333, 0.1812], ["N", 0.8333, 0.6667, 0.1812], ["N", 0.8333, 0.1667, 0.1812], ["Ga", 0.0, 0.5, 0.2233], ["Ga", 0.1667, 0.8333, 0.2233], ["Ga", 0.0, 0.0, 0.2233], ["Ga", 0.1667, 0.3333, 0.2233], ["Ga", 0.3333, 0.6667, 0.2233], ["Ga", 0.3333, 0.1667, 0.2233], ["Ga", 0.5, 0.5, 0.2233], ["Ga", 0.6667, 0.8333, 0.2233], ["Ga", 0.5, 0.0, 0.2233], ["Ga", 0.6667, 0.3333, 0.2233], ["Ga", 0.8333, 0.6667, 0.2233], ["Ga", 0.8333, 0.1667, 0.2233], ["N", 0.1667, 0.6667, 0.237], ["N", 0.3333, 1.0, 0.237], ["N", 0.1667, 0.1667, 0.237], ["N", 0.3333, 0.5, 0.237], ["N", 0.5, 0.8333, 0.237], ["N", 0.5, 0.3333, 0.237], ["N", 0.6667, 0.6667, 0.237], ["N", 0.8333, 1.0, 0.237], ["N", 0.6667, 0.1667, 0.237], ["N", 0.8333, 0.5, 0.237], ["N", 0.0, 0.8333, 0.237], ["N", 1.0, 0.3333, 0.237], ["H", 0.3333, 1.0, 0.259], ["H", 0.1667, 0.1667, 0.259], ["H", 0.3333, 0.5, 0.259], ["H", 0.5, 0.8333, 0.259], ["H", 0.6667, 0.6667, 0.259], ["H", 0.6667, 0.1667, 0.259], ["H", 0.8333, 0.5, 0.259], ["H", 0.0, 0.8333, 0.259], ["H", 1.0, 0.3333, 0.259], ["O", 0.5581, 0.0005, 0.7426], ["Hf", 0.6401, 0.4737, 0.9352], ["O", 0.8406, 0.417, 0.8806], ["O", 0.6861, 0.5609, 0.6992], ["O", 0.375, 0.5573, 0.9099], ["Nb", 0.8691, 0.1854, 0.8078], ["O", 0.8076, 0.1661, 0.7702], ["O", 0.5212, 0.5242, 0.9585], ["O", 0.2599, 0.1439, 0.7439], ["Nb", 0.6277, 0.689, 0.7174], ["O", 0.7611, 0.6018, 0.904], ["O", 0.174, 0.3742, 0.7454], ["Nb", 0.6763, 0.5177, 0.6595], ["O", 0.8581, 0.1798, 0.6432], ["Hf", 0.3501, 0.2021, 0.8772], ["N", 0.494, 0.5576, 0.7438], ["N", 0.6893, 0.8331, 0.7476], ["Hf", 0.7342, 0.2135, 0.8723], ["Hf", 0.1684, 0.5134, 0.9361], ["O", 0.317, 0.815, 0.6887], ["O", 0.1501, 0.8018, 0.6405], ["O", 0.3323, 0.6885, 0.6428], ["Hf", 0.0826, 0.0495, 0.8314], ["O", 0.1545, 0.3143, 0.6424], ["Hf", 0.191, 0.1682, 0.6645], ["O", 0.786, 0.0636, 0.8817], ["O", 0.6646, 0.9721, 0.6933], ["Hf", 0.1435, 0.1539, 0.9448], ["O", 0.0341, 0.6649, 0.8595], ["O", 0.4753, 0.0026, 0.962], ["O", 0.5627, 0.7537, 0.8525], ["O", 0.7134, 0.1965, 0.8264], ["Hf", 0.1126, 0.1929, 0.7279], ["O", 0.4725, 0.197, 0.7923], ["Hf", 0.4917, 0.8527, 0.6666], ["N", 0.8724, 0.0185, 0.8161], ["O", 0.0614, 0.3372, 0.8044], ["Nb", 0.5738, 0.2862, 0.8261], ["O", 0.5373, 0.1843, 0.8617], ["O", 0.5027, 0.3167, 0.9098], ["N", 0.5172, 0.8381, 0.9125], ["Hf", 0.879, 0.8734, 0.7754], ["O", 0.1802, 0.6426, 0.9021], ["Hf", 0.7623, 0.8753, 0.8608], ["O", 0.3166, 0.6872, 0.7409], ["Nb", 0.5385, 0.6603, 0.7805], ["O", 0.6642, 0.86, 0.6422], ["Nb", 0.1614, 0.6863, 0.668], ["O", 0.9784, 0.9994, 0.8688], ["Hf", 0.9817, 0.8282, 0.7051], ["O", 0.1635, 0.3318, 0.9604], ["O", 0.336, 0.0348, 0.9039], ["N", 0.2279, 0.2101, 0.8008], ["Nb", 0.2318, 0.3686, 0.8211], ["O", 0.9507, 0.0743, 0.924], ["O", 0.0444, 0.8281, 0.9097], ["Hf", 0.7252, 0.0061, 0.9266], ["O", 0.6378, 0.3223, 0.9594], ["O", 0.6821, 0.3661, 0.644], ["Hf", 0.3987, 0.7035, 0.876], ["O", 0.7112, 0.7, 0.7933], ["O", 0.3224, 0.158, 0.9598], ["O", 0.6777, 0.8329, 0.9586], ["O", 0.2349, 0.5264, 0.8514], ["O", 0.0596, 0.3692, 0.9048], ["Hf", 0.0582, 0.4935, 0.8714], ["Hf", 0.889, 0.8142, 0.9297], ["O", 0.4049, 0.5178, 0.8042], ["O", 0.2222, 0.0122, 0.8537], ["O", 0.8184, 0.8405, 0.6924], ["O", 0.9447, 0.2826, 0.855], ["O", 0.0224, 0.4979, 0.6433], ["O", 0.7897, 0.1241, 0.9613], ["O", 0.0185, 0.682, 0.691], ["Hf", 0.8291, 0.5917, 0.8636], ["O", 0.333, 0.171, 0.6416], ["Hf", 0.2992, 0.5184, 0.7189], ["O", 0.7308, 0.4619, 0.8294], ["Hf", 0.023, 0.3392, 0.6675], ["N", 0.9471, 0.1706, 0.6979], ["O", 0.5027, 0.9968, 0.6421], ["Hf", 0.1982, 0.8538, 0.881], ["N", 0.3371, 0.6621, 0.9608], ["O", 0.0254, 0.5085, 0.9606], ["O", 0.8301, 0.7523, 0.8472], ["O", 0.9275, 0.7823, 0.7445], ["Hf", 0.0214, 0.1859, 0.8848], ["Hf", 0.8298, 0.0047, 0.6672], ["O", 0.4501, 0.3345, 0.8426], ["O", 0.2533, 0.3228, 0.6955], ["Hf", 0.485, 0.1354, 0.934], ["Nb", 0.4916, 0.6968, 0.9374], ["O", 0.9453, 0.0475, 0.7504], ["O", 0.5226, 0.508, 0.6421], ["N", 0.184, 0.2459, 0.8539], ["O", 0.1179, 0.0288, 0.6978], ["O", 0.154, 0.5148, 0.6905], ["O", 0.8137, 0.6508, 0.959], ["O", 0.0744, 0.9431, 0.7938], ["O", 0.4854, 0.6754, 0.6937], ["O", 0.0045, 0.0222, 0.6436], ["Nb", 0.4085, 0.8558, 0.7606], ["Nb", 0.277, 0.0928, 0.7796], ["O", 0.3442, 0.8346, 0.8622], ["O", 0.822, 0.6669, 0.6414], ["O", 0.2097, 0.2055, 0.906], ["O", 0.015, 0.9578, 0.9631], ["O", 0.292, 0.9178, 0.7737], ["Hf", 0.7589, 0.0388, 0.7339], ["O", 0.6515, 0.1446, 0.9128], ["O", 0.4867, 0.8006, 0.7901], ["O", 0.7521, 0.8335, 0.9044]]}, "definitions": "The barrier for holes is the channel's valence edge less the insulator's, and that for electrons is the insulator's conduction edge less the channel's. By our own rule, the glass's valence edge passes over one filled level for every 20 anions, which in oxides usually puts it 0.2 to 0.7 eV under the highest, and with nitrogen can put it further. Its conduction edge passes over up to as many empty levels that are spread over fewer than ten atoms.", "run_times": ["r²SCAN and HSE06 on the channel's crystal (4 atoms): 11 s on 16 vCPUs (Intel Xeon).", "melt, quench and vibrations of the glass with PET-MAD, 6 runs (101 atoms): 1,010 to 2,439 s each on 4 vCPUs (AMD EPYC, Intel Xeon).", "r²SCAN relaxation of the glass in the DFT code, 6 runs (101 atoms): 142 to 716 s each on 16 vCPUs (AMD EPYC, Intel Xeon).", "levels of the glass in the DFT code, once with HSE06 and twice with dielectric-dependent PBE0, 6 runs (101 atoms): 367 to 940 s each on 16 vCPUs (AMD EPYC, Intel Xeon).", "melt and quench of the insulator on the channel with PET-MAD, 10 runs (280 atoms): 668 to 1,831 s each on 16 vCPUs (AMD EPYC, Intel Xeon).", "r²SCAN relaxation of the stack in the DFT code, 10 runs (370 atoms): 425 to 1,279 s each on 16 vCPUs (Intel Xeon)."]}